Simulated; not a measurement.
{"formula": "AuCrS4", "space_group": "P2/m", "property": "magnetocrystalline anisotropy and orbital moments", "method": {"name": "r²SCAN with spin–orbit coupling, in the projected form, by second variation", "program": "dft", "known_error": "On insulators with first-row d³ or high-spin d⁵ ions in our tests, it missed the measured anisotropy by up to 0.35 meV per magnetic atom. On eight of those in the DFT code, second variation missed by up to 0.13 meV, which was half of that crystal's measured value, and gave the wrong sign for one with a tiny anisotropy. r²SCAN has no unique form for spins that can tilt. On 60 random magnets with small cells, in the DFT code but with older PAW data and coarser k-meshes, the spin–orbit part in its multicollinear form, which we trust less, differed from the projected form's by a median of 21%, and had the other sign for 6. In the projected form, second variation came within 10% of self-consistent runs for 56 of the 58 of those that had both."}, "notes": ["With so heavy an element, second variation can be a third off a self-consistent result.", "The anisotropy is for 0 K, and includes the dipolar energy. We haven't tested the orbital moments against measurements.", "An element's sites are numbered as they come in the structure.", "The remaining notes are on the crystal's structure and ground state.", "r²SCAN can choose the wrong magnetic order, or give one to a crystal that really has none."], "caution": "Some of these results are doubtful; see the notes after them.", "structure": {"cell": {"a": 4.74, "b": 3.534, "c": 6.994, "beta": 91.5}, "sites": [["Au", "1a", 0, 0, 0], ["Cr", "1f", 0, 0.5, 0.5], ["S", "2m", 0.3203, 0, 0.4095], ["S", "2n", 0.1964, 0.5, 0.8207]], "relaxed_in": "r²SCAN", "starting_structure": "a guess, made by putting other elements into another crystal's structure, and relaxing or resizing it with learned potentials"}, "values": {"anisotropy_constant_MJ_per_m3": 0.12, "anisotropy_energy_meV_per_magnetic_atom": 0.087, "easy_axis": "b", "hard_axis": "[1 0 0.71]", "direction_is_clear_of_the_known_error": false, "orbital_moments_μB": {"spins along b": {"Cr": -0.01}, "spins along [1 0 −0.65]": {"Cr": -0.014}}}, "ground_state": {"method": "r²SCAN", "program": "dft", "energy_above_hull_meV_per_atom": 53, "magnetic_order": "antiferromagnetic"}, "notes_on_the_results": {"notes": ["In the calculated order, spins are parallel out to 3.53 Å, and opposed in all of the Cr–Cr pairs at 4.74 Å and in all at 5.91 Å. The real crystal's pattern can be another.", "Spin–orbit coupling is added to the collinear state by second variation. In r²SCAN the spin moments within atomic spheres are Cr ±2.72, S1 ±0.05, S2 ±0.07 μB. Without spin–orbit coupling, and on a rough k-mesh, the gap is about 0.3 eV.", "The easiest direction comes out as b. Spins along [1 0 −0.65] cost 0.087 meV per magnetic atom more, and along [1 0 0.71], the hardest, 0.364. The barrier between the first two is K = 0.118 MJ/m³, to within about 0.002 from the k-points and their smearing. In our tests on insulators semilocal functionals have missed by as much as this K, so which direction is easiest is in some doubt.", "In meV per magnetic atom, the energy along [1 0 −0.65] less that along b is made of +0.048 from spin–orbit coupling in second variation and +0.038 from the dipolar fields between the atoms (without a sample's shape). Half the change in each element's spin–orbit energy is Au +0.063, Cr −0.020, S −0.006. That splits what two elements cause together equally between them, and would add up to the first part if second order were exact.", "Orbital moments are means over a site's atoms, projected on orthogonalised (Löwdin) atomic orbitals, in second variation, and positive where parallel to the atom's spin.", "The dipolar part is summed over the spin density of the run without spin–orbit coupling. It leaves out each atom's field on itself, taking an atom to be all the points that lie nearest to it.", "In its projected form, r²SCAN sees the spin density only along the direction that is being tested, so a tilt of the spins away from that direction has no exchange field.", "The finest k-mesh has 576 points, with a smearing of 0.05 eV. The directions are compared by their free energies at that smearing. The PAW data and the cutoff, of 528 eV, are the defaults of the DFT code.", "The remaining notes are on the crystal's structure and ground state.", "Calculated moments can open a gap as narrow as this crystal's in one that is really a metal, as r²SCAN's do in TaSe₂, though a real gap may also be wider."]}, "run_times": {"this_property": ["r²SCAN single point (12 atoms, 72 k-points, spin-polarised): 43 s on 4 vCPUs (Intel Xeon).", "NumPy and SciPy, dipolar sum over the spin density: 16 s on 4 vCPUs (Intel Xeon).", "r²SCAN single point with force-theorem magnetic anisotropy, continued from the converged state (12 atoms, 72 k-points, 576-point k-mesh for the non-self-consistent bands, spin-polarised): 4.4 min on 4 vCPUs (Intel Xeon).", "Together these used 22 vCPU-minutes."]}}